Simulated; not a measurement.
{"formula": "In6IrSe2S", "space_group": "P1", "property": "Bader charges", "method": {"name": "r²SCAN+rVV10, with Bader's analysis of the density", "program": "our DFT code", "known_error": "In our tests on over 100 crystals, our DFT code's and VASP's mean charges of an element differed by 0.01 e in the median, and by about 0.3 e at most, in perchlorates, where our DFT code's match a calculation with all the electrons."}, "notes": ["Sites are numbered by element in the order of the structure's list, and are given only where an element's atoms differ by 0.05 e or more.", "A Bader charge is not an oxidation state: in a salt it's usually smaller, and in an alloy it also counts how the atoms share the space.", "Our own script averages the atoms' charges, and gives any maximum of the density on a bond between two like atoms of a non-metal or metalloid to those atoms.", "Electrons between the atoms, as in an electride, count as an atom's unless the density has a maximum there.", "The values leave out spin–orbit coupling."], "values": {"mean_charges_e": {"In": 0.69, "Ir": -1.26, "Se": -0.94, "S": -1.01}, "charges_of_unlike_sites_e": {"In1": 0.49, "In2": 0.89, "In3": 0.77, "In4": 0.59, "In5": 0.55, "In6": 0.86, "Se1": -0.92, "Se2": -0.97}, "mean_basin_volumes_Å3": {"In": 24.6, "Ir": 27.3, "Se": 33.0, "S": 28.2}}, "structure": {"cell": {"a": 6.523, "b": 6.718, "c": 7.657, "alpha": 104.98, "beta": 98.49, "gamma": 118.76}, "sites": [["In", "1a", 0, 0, 0], ["In", "1a", 0.0076, 0.3456, 0.4286], ["In", "1a", 0.3634, 0.9769, 0.3248], ["In", "1a", 0.4192, 0.4727, 0.9229], ["In", "1a", 0.4986, 0.0811, 0.9335], ["In", "1a", 0.7602, 0.7935, 0.4397], ["Ir", "1a", 0.6638, 0.9243, 0.1609], ["Se", "1a", 0.4711, 0.4316, 0.5488], ["Se", "1a", 0.9083, 0.2299, 0.7506], ["S", "1a", 0.1595, 0.796, 0.5649]], "relaxed_in": "r²SCAN+rVV10", "starting_structure": "a calculated one from the Alexandria database"}, "ground_state": {"method": "r²SCAN+rVV10", "program": "our DFT code", "energy_above_hull_meV_per_atom": 126, "magnetic_order": "none"}, "run_times": {"this_property": ["Our DFT code, r²SCAN+rVV10 single point with Bader charges (10 atoms, 384 k-points): 54 s on 16 vCPUs (AMD EPYC)."]}}